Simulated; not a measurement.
{"material": "amorphous Ti₅₆Al₄₄ oxide", "nominal_atomic_percent": {"Al": 15.83, "O": 64.03, "Ti": 20.14}, "how_its_cells_were_made": "The learned potential PET-MAD-S 1.6 cooled 6 melts of about 101 atoms (starting temperature 3100 to 3600 K) at 67 to 78 K/ps, with its pressure corrected to DFT's, to 45% of their starting temperature, and then to 300 K in a few ps. VASP, in r²SCAN+rVV10 without spin, then relaxed each glass's atoms and volume at 0 K. Springs kept the hot anions from pairing. So fast a quench leaves more disorder than a real glass has, and the composition may really crystallise or unmix.", "cell": "Number 1 of 6. One cell's values scatter about the glass's.", "atoms_in_the_cell": {"Al": 16, "O": 64, "Ti": 20}, "structure": {"method": "A learned potential's quench, last relaxed in r²SCAN+rVV10 by our DFT code.", "cubic_cell_side_angstrom": 10.2, "positions_angstrom": {"Al": [[2.78, 6.53, 5.84], [0.34, 0.33, 7.0], [8.4, 0.58, 1.64], [1.71, 9.93, 9.29], [7.59, 4.44, 7.96], [3.16, 7.49, 8.63], [9.95, 5.4, 4.14], [9.73, 5.83, 0.9], [2.8, 9.2, 4.08], [5.57, 7.72, 5.23], [2.12, 3.99, 10.1], [0.27, 3.27, 2.04], [8.03, 7.62, 7.04], [4.72, 9.94, 9.67], [7.64, 3.22, 0.64], [5.36, 5.93, 7.81]], "O": [[7.1, 1.81, 1.65], [3.8, 3.71, 9.46], [7.77, 8.79, 8.37], [7.66, 2.96, 9.07], [8.39, 4.71, 3.57], [2.1, 8.19, 9.84], [3.15, 4.67, 1.37], [0.11, 9.46, 8.53], [6.3, 4.16, 1.34], [8.6, 9.8, 3.26], [3.11, 9.47, 2.28], [9.47, 4.59, 7.86], [3.16, 0.47, 5.02], [7.07, 3.73, 6.37], [4.51, 6.93, 6.53], [9.25, 6.82, 9.45], [9.19, 3.98, 0.93], [1.61, 3.39, 8.44], [2.25, 8.27, 5.63], [4.29, 8.16, 4.05], [7.31, 8.27, 5.56], [6.02, 0.65, 3.89], [9.66, 1.78, 7.59], [10.1, 7.66, 1.42], [2.1, 6.45, 7.58], [0.48, 5.23, 2.43], [1.65, 1.16, 3.2], [4.36, 1.66, 7.31], [9.77, 4.03, 5.4], [4.06, 9.0, 8.27], [9.72, 9.59, 5.71], [6.06, 0.75, 9.32], [7.09, 6.18, 7.34], [7.28, 0.77, 6.83], [5.33, 9.49, 5.95], [8.06, 6.28, 1.67], [8.42, 1.59, 4.75], [8.76, 0.67, 10.03], [6.02, 5.94, 4.54], [5.13, 6.18, 1.76], [9.74, 7.18, 6.83], [1.62, 3.55, 3.47], [4.35, 6.4, 9.24], [5.1, 8.81, 0.73], [2.25, 3.33, 6.17], [1.03, 10.11, 0.83], [4.23, 2.85, 4.42], [1.22, 6.14, 4.88], [7.95, 9.05, 1.05], [6.55, 7.77, 3.0], [2.02, 0.32, 7.57], [9.6, 1.75, 2.45], [1.52, 2.67, 0.91], [2.63, 7.05, 2.3], [1.01, 5.42, 10.0], [6.36, 3.61, 3.82], [3.18, 0.6, 9.96], [9.31, 7.13, 4.04], [0.75, 1.55, 5.49], [6.2, 4.87, 9.09], [4.15, 1.83, 1.94], [3.52, 5.38, 4.53], [0.96, 9.05, 3.63], [4.58, 4.45, 6.96]], "Ti": [[4.91, 4.97, 0.27], [5.64, 2.05, 2.93], [6.76, 5.5, 2.77], [7.17, 10.19, 5.28], [3.42, 3.15, 7.68], [7.62, 1.15, 8.62], [8.04, 3.35, 4.9], [0.4, 3.16, 6.95], [2.43, 2.25, 4.59], [8.3, 8.0, 2.57], [0.36, 7.95, 5.16], [2.44, 5.27, 2.93], [0.28, 6.06, 8.31], [2.54, 1.11, 1.49], [1.55, 8.41, 1.5], [8.96, 8.81, 9.67], [4.68, 7.94, 2.19], [5.06, 4.39, 5.11], [3.86, 0.03, 6.73], [10.13, 0.64, 3.97]]}}, "density": {"method": "The volume that VASP's r²SCAN+rVV10 gave after the learned potential's quench.", "known_error": "It was 4% from the measured density (root mean square) in 45 oxide glasses and dense films.", "g_per_cm3": 3.78}, "thermal_conductivity": {"method": "Calculated by the harmonic theory of Allen and Feldman, in r²SCAN+rVV10 without spin, by our plane-wave PAW DFT code. That relaxed the cell's atoms again at its volume, to 0.003 eV/Å, and found its force constants by perturbation theory, at 500 eV and Γ. They were interpolated to 4×4×4 wavevectors, with the long-ranged forces of the Born charges. A mode's diffusivity sums its couplings to the others by the heat flux, and we gave that sum's delta function a Gaussian's standard deviation of 1.4 meV, which is four spacings of the lower half of the modes. The modes have Bose–Einstein statistics, and the structure is frozen at every temperature. Anharmonicity, the long free paths of sound waves, any electrons' heat and a film's interfaces are left out.", "known_error": "It usually reads low, and it failed its check on films. For about 55 bulk oxide glasses at room temperature, it gave a median 0.8 of the measured value, and 0.65 to 1.1 for eight in ten. About a quarter of those were measured as diffusivities, which we multiplied by our own heat capacities. For 19 oxide and nitride films the median was 0.8 too, but that range was 0.5 to 1.6, and it predicted the changes between one laboratory's films no better than assuming none. In–Zn and In–Ga–Zn oxides read 0.45 to 0.75, and no oxide of Hf or Zr could be checked. Other temperatures are nearly unchecked, and the cold values can be much lower still, as Si₃N₄'s was at 100 K.", "at_300_k_w_per_m_k": 1.43, "along_x_y_and_z_at_300_k_w_per_m_k": [1.38, 1.39, 1.53], "by_temperature_w_per_m_k": {"100 K": 0.564, "150 K": 0.887, "200 K": 1.13, "250 K": 1.31, "300 K": 1.43, "400 K": 1.59, "500 K": 1.68, "600 K": 1.74}}, "dielectric_response": {"method": "Perturbation theory in r²SCAN+rVV10 by our DFT code, on a shifted 2×2×2 mesh, with the ions' part from the harmonic modes at Γ. One soft mode can dominate that part in a cell.", "known_error": "These weren't themselves checked against measurements. In 356 oxide cells both constants were a median 2% above those of a method in VASP, whose static constant erred by about 25% against measured oxides. That one was 1.6 to 1.8 times too high for five of nine films with much La or Zr, and only 0.4 to 0.6 of the four highest measured constants, those of Nb₂O₅, SrTa₂O₆, LaLuO₃ and a bismuth borate.", "electronic_dielectric_constant": 4.59, "static_dielectric_constant": 19.6, "mean_born_charges_e": {"Al": 3.18, "O": -2.34, "Ti": 4.94}}, "run_times": ["r²SCAN+rVV10 relaxation, perturbation theory with a field and Allen–Feldman sums in our DFT code (100 atoms): 401 s on 16 vCPUs (AMD EPYC)."]}